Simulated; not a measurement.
{"formula": "MgO", "space_group": "Fm-3m", "property": "a dopant's or impurity's charge states, levels and formation energy", "of": {"defect": "P on Mg's site"}, "series": ["Guests on Mg's site in MgO (Fm-3m)", "P on Mg's site in different crystals"], "results": {"r²SCAN": {"method": {"name": "r²SCAN supercell at one k-point, searched from several starting structures in PBEsol, corrected for its size, and set against HSE06's band edges, with the energies of the states that are stable or nearly so from a larger supercell of 160 atoms", "program": "VASP 6.6.1 for the supercells and the alignment of the band edges, and our DFT code for the host's permittivities, gap in HSE06 and competing phases, with our own scripts for the search, the relaxations and the size correction", "known_error": "As it's run here, against 16 measured levels of s and p elements on a site (12 in Si or Ge), this method was 0.09 eV off on average, or 7% of the gap (34% at worst), where guessing mid-gap is 31% off. That passed our mark. It gave no value for 2 more. The tests of the method as it's run here weren't blind: the calculation, and our rules for which values count, were refined after results on those cases had been seen, though nothing was fitted to them. Formation energies were checked only for 8 interstitial 3d metals in Si, and were 0.43 eV (16%) from measured ones on average, and mostly too low.", "formation_energies": "They are VASP's, all lowered by 0.17 eV, which is our DFT code's difference from it on single points at a charge of +3, each with its own elements. That is because VASP's PAW files here are lighter."}, "values": {"host_band_gap_in_HSE06_eV": 6.54, "stable_charges": [3, 1], "further_charges_may_be_stable": true, "transition_levels": [{"charges": "+3/+1", "above_valence_band_eV": 3.34, "below_conduction_band_eV": 3.2}], "formation_energy_with_fermi_level_at_valence_band_top_eV": {"+3": -5.99, "+2": -2.1, "+1": 0.68}, "formation_energy_with_fermi_level_in_mid_gap_eV": 3.82, "growth_for_these_energies": {"favours_the_defect": "most", "chemical_potentials_from_elements_at_0_K_eV": {"P": 0.0, "Mg": -2.1}, "in_equilibrium_with": ["elemental P", "solid Mg₃(PO₄)₂ from the Materials Project"]}}, "bader_charges": {"method": "Bader's partition of r²SCAN's density in our DFT code, on VASP's structures and spins, in units of e. They are usually much smaller than formal charges.", "by_the_cell's_charge": {"+3": {"guest": 3.67, "atom_that_it_replaces": 1.74, "nearest_neighbours": [{"element": "O", "count": 6, "mean_charge": -1.65, "in_the_perfect_crystal": -1.74}]}, "+1": {"guest": 2.13, "atom_that_it_replaces": 1.74, "nearest_neighbours": [{"element": "O", "count": 3, "mean_charge": -1.67, "in_the_perfect_crystal": -1.74}]}}}, "second_code": {"method": "Our DFT code repeated the stable states in r²SCAN as single points on VASP's structures and spins, with its own PAW files and its own energies of the elements. It then searched each for a lower electronic state, with the spin free and the atoms held. The structures, the band edges, any change in a larger supercell and any hydrogen-like estimate are taken from the first calculation, so those aren't checked.", "levels_above_valence_band": {"(+3/+1)": {"VASP_eV": 3.34, "dft_eV": 3.37, "difference_as_percent_of_the_gap": 0.6}}, "formation_energy_from_the_elements_in_mid_gap": {"VASP_eV": 6.09, "dft_eV": 5.92, "difference_as_percent": -2.9}, "search_by_charge": {"+3": "It found no state more than 0.05 eV lower.", "+1": "It found no state more than 0.05 eV lower."}}, "g0w0": {"method": "Our DFT code ran G₀W₀ from r²SCAN, without spin–orbit coupling, on the host's own cell, with a k-mesh of 5×5×5, and on the defect's closed shells, with the supercell's 78 sites and one k-point. A closed shell's quasiparticle gives the level with the atoms held, and our own code corrects that for the cell's size, taking its charge as a point. VASP's energy of the relaxation that follows is added where an electron leaves, and subtracted where one arrives. A level that takes several electrons at once is the mean of its steps. These levels weren't converged in the cell's size or checked against measurements, and a d or f level can depend strongly on the functional from which G₀W₀ starts.", "host's_gap_eV": 8.15, "levels": {"(+3/+1)": {"r²SCAN's_level_as_percent_of_HSE06's_gap": 51, "G₀W₀'s_level_above_its_valence_band_eV": 4.08, "as_percent_of_its_gap": 50, "steps": [{"from_charge": 3, "to_charge": 2, "G₀W₀'s_level_with_the_atoms_held_eV": 6.83, "r²SCAN's_relaxation_energy_eV": 2.15, "change_in_a_larger_supercell_eV": 0.17}, {"from_charge": 1, "to_charge": 2, "G₀W₀'s_level_with_the_atoms_held_eV": 1.73, "r²SCAN's_relaxation_energy_eV": 1.5, "change_in_a_larger_supercell_eV": 0.08}]}}}}, "HSE06": {"method": {"name": "HSE06 supercell at one k-point, with the atoms relaxed from where r²SCAN left them after a search in PBEsol, and corrected for its size, with r²SCAN's changes of energy in a larger supercell of 160 atoms", "program": "Our DFT code, after the semilocal runs in VASP 6.6.1, with our own scripts for the search, the relaxations and the size correction", "known_error": "As it's run here, against 18 measured levels of s and p elements on a site (13 in Si or Ge), this method was 0.08 eV off on average, or 9% of the gap (36% at worst), and mostly too high, where guessing mid-gap is 32% off. That passed our mark. The tests of the method as it's run here weren't blind: the calculation, and our rules for which values count, were refined after results on those cases had been seen, though nothing was fitted to them."}, "values": {"host_band_gap_eV": 6.54, "stable_charges": null, "transition_levels": [{"charges": "+3/+1", "above_valence_band_eV": 3.39, "below_conduction_band_eV": 3.15}, {"charges": "+1/0", "above_valence_band_eV": null, "below_conduction_band_eV": null}]}, "second_code": {"method": "For a random sample, VASP repeated this study in HSE06 with its own PAW files, from the same structures of r²SCAN's, which it relaxed. It shares the host's gap, the step from the supercell's k-point to the valence-band top, the permittivity and r²SCAN's changes in a larger supercell. It tried only the spins that r²SCAN had, and made no search for a lower state.", "levels_above_valence_band": {"(+3/+1)": {"dft_eV": 3.39, "VASP_eV": 3.38, "difference_as_percent_of_the_gap": -0.1}}}}, "DD-RSH-CAM": {"method": {"name": "DD-RSH-CAM supercell at one k-point, with the atoms relaxed from where r²SCAN left them after a search in PBEsol, and corrected for its size, with r²SCAN's changes of energy in a larger supercell of 160 atoms", "program": "Our DFT code, after the semilocal runs in VASP 6.6.1, with our own scripts for the search, the relaxations and the size correction", "known_error": "As it's run here, against 16 measured levels of s and p elements on a site (13 in Si or Ge), this method was 0.10 eV off on average, or 10% of the gap (42% at worst), and mostly too high, where guessing mid-gap is 31% off. That passed our mark. It gave no value for 2 more. The tests of the method as it's run here weren't blind: the calculation, and our rules for which values count, were refined after results on those cases had been seen, though nothing was fitted to them."}, "values": {"host_band_gap_eV": 8.53, "stable_charges": null, "transition_levels": [{"charges": "+3/+1", "above_valence_band_eV": 4.81, "below_conduction_band_eV": 3.72}, {"charges": "+1/0", "above_valence_band_eV": null, "below_conduction_band_eV": null}]}, "second_code": {"method": "For a random sample, VASP repeated this study in DD-RSH-CAM with its own PAW files, from the same structures of r²SCAN's, which it relaxed. It shares the host's gap, the step from the supercell's k-point to the valence-band top, the permittivity and r²SCAN's changes in a larger supercell. It tried only the spins that r²SCAN had, and made no search for a lower state.", "levels_above_valence_band": {"(+3/+1)": {"dft_eV": 4.81, "VASP_eV": 4.79, "difference_as_percent_of_the_gap": -0.2}}}}}, "agreement": "This defect has no settled list of stable charges in HSE06 or DD-RSH-CAM, so the functionals aren't compared on those, or on whether it has donor or acceptor levels. The one level that can be compared is (+3/+1): r²SCAN, HSE06 and DD-RSH-CAM put it 51%, 52% and 56% of the way up their gaps, and differ by 5% of the gap. Levels that aren't settled in HSE06 and DD-RSH-CAM are left out of this comparison, and may differ more. These results aren't independent: the hybrids start from r²SCAN's structures and spins, or from each other's, and try no other charge, and r²SCAN takes HSE06's band edges.", "formation_energy_from_the_elements_in_mid_gap": {"about": "The guest comes from its element at 0 K, and any atom that it replaces returns to its own, so no compound limits their chemical potentials. The Fermi level is in the middle of HSE06's gap, and each method has its own lowest charge there. The elements have r²SCAN's structures and magnetic orders in each method, but for weak moments and moves worth under 0.05 eV, and any change that r²SCAN found in a larger supercell is added in each. Unless it's noted otherwise, the r²SCAN and rev-vdW-DF2 values are VASP's, shifted by our DFT code's difference from it on single points in r²SCAN. The HSE06 value comes from the same code and supercells as its levels, with no dispersion forces. The rev-vdW-DF2 value comes from single points in VASP on r²SCAN's structures and spins, at each charge within 0.5 eV of the lowest in r²SCAN. HSE06's and rev-vdW-DF2's formation energies haven't been checked against measurements. The charge in mid-gap is +3 in r²SCAN, +1 in rev-vdW-DF2.", "r²SCAN": {"program": "VASP, shifted towards our DFT code", "charge": 3, "energy_eV": 5.92}, "HSE06": {"no_value": "It isn't settled in this method."}, "rev-vdW-DF2": {"program": "VASP, shifted towards our DFT code", "charge": 1, "energy_eV": 5.67}, "agreement": {"on_the_sign": "they agree", "spread_eV": 0.25, "spread_as_percent_of_the_mean_size": 4}}, "explaining_quantities": {"about": "These are for the first supercell, and the charges that came out stable, except those whose energy is only an estimate. Each functional relaxes from the last one's structure, and stops once it's predicted to gain under 8 meV more (16 in r²SCAN, after its first step), so distances may be a few hundredths of an Å off its own minimum, or still the last one's. One k-point can split bonds that should be equal, by as much as 6% for a soft centre in a narrow gap, and so a splitting of that size doesn't show a real distortion. A guest's move off its site may be false too. Orbitals are Kohn–Sham ones at the supercell's one k-point, which misses the band edges, and count from that functional's own valence-band top with no correction for the cell's charge, so they aren't transition levels. The nearest atoms needn't all be bonded.", "host_band_edges_on_r²SCAN's_structure_with_the_mean_potentials_aligned": {"r²SCAN": {"valence_band_top_eV": 0.0, "conduction_band_bottom_eV": 5.66}, "HSE06": {"valence_band_top_eV": -0.84, "conduction_band_bottom_eV": 5.7}}, "host_static_permittivity_in_r²SCAN_principal_values": [9.8, 9.8, 9.8], "r²SCAN": {"moments_and_shares": "within VASP's atomic spheres", "nearest_atoms_of_the_replaced_atom_Å": {"O": [2.1, 2.1, 2.1, 2.1, 2.1, 2.1]}, "by_charge": {"+3": {"nearest_atoms_Å": {"O": [1.76, 1.76, 1.76, 1.76, 1.76, 1.76]}, "guest_off_its_site_Å": 0.0, "largest_move_of_a_host_atom_Å": 0.35, "the_cell's_moment_μB": 0, "highest_filled_orbital": {"eV": -0.32, "percent_on_the_guest": 0}, "lowest_empty_orbital": {"eV": 5.45, "percent_on_the_guest": 22}}, "+1": {"nearest_atoms_Å": {"O": [1.73, 1.73, 1.73, 2.51, 2.52, 2.52]}, "guest_off_its_site_Å": 0.35, "largest_move_of_a_host_atom_Å": 0.22, "the_cell's_moment_μB": 0, "highest_filled_orbital": {"eV": 1.86, "percent_on_the_guest": 34}, "lowest_empty_orbital": {"eV": 6.25, "percent_on_the_guest": 7}}}}, "HSE06": {"moments_and_shares": "Hirshfeld's and Voronoi's, in our DFT code", "nearest_atoms_of_the_replaced_atom_Å": {"O": [2.1, 2.1, 2.1, 2.1, 2.1, 2.1]}, "by_charge": {"+3": {"is_settled": false, "nearest_atoms_Å": {"O": [1.75, 1.75, 1.75, 1.75, 1.75, 1.75]}, "guest_off_its_site_Å": 0.0, "largest_move_of_a_host_atom_Å": 0.36, "the_cell's_moment_μB": 0, "highest_filled_orbital": {"eV": -0.34, "percent_on_the_guest": 0}, "lowest_empty_orbital": {"eV": 6.51, "percent_on_the_guest": 8}}, "+1": {"is_settled": false, "nearest_atoms_Å": {"O": [1.71, 1.71, 1.71, 2.5, 2.5, 2.5]}, "guest_off_its_site_Å": 0.34, "largest_move_of_a_host_atom_Å": 0.24, "the_cell's_moment_μB": 0, "highest_filled_orbital": {"eV": 2.18, "percent_on_the_guest": 36}, "lowest_empty_orbital": {"eV": 7.18, "percent_on_the_guest": 3}}}}, "DD-RSH-CAM": {"moments_and_shares": "Hirshfeld's and Voronoi's, in our DFT code", "nearest_atoms_of_the_replaced_atom_Å": {"O": [2.1, 2.1, 2.1, 2.1, 2.1, 2.1]}, "by_charge": {"+3": {"is_settled": false, "nearest_atoms_Å": {"O": [1.73, 1.74, 1.73, 1.74, 1.74, 1.74]}, "guest_off_its_site_Å": 0.0, "largest_move_of_a_host_atom_Å": 0.37, "the_cell's_moment_μB": 0, "highest_filled_orbital": {"eV": -0.35, "percent_on_the_guest": 0}, "lowest_empty_orbital": {"eV": 8.63, "percent_on_the_guest": 5}}, "+1": {"is_settled": false, "nearest_atoms_Å": {"O": [1.67, 1.67, 1.67, 2.56, 2.56, 2.56]}, "guest_off_its_site_Å": 0.4, "largest_move_of_a_host_atom_Å": 0.26, "the_cell's_moment_μB": 0, "highest_filled_orbital": {"eV": 2.59, "percent_on_the_guest": 41}, "lowest_empty_orbital": {"eV": 9.23, "percent_on_the_guest": 2}}}}}, "structure": {"host": {"relaxed_in": "r²SCAN", "relaxed_by": "our DFT code", "cell": {"a": 4.204}, "sites": [["Mg", "4a", 0, 0, 0], ["O", "4b", 0.5, 0.5, 0.5]], "starting_structure": "a measured one from the Crystallography Open Database"}, "defect_in_r²SCAN": {"supercell_vectors_Å": [[-6.306, 4.204, 6.306], [-6.306, -6.306, 4.204], [6.306, 4.204, 6.306]], "the_16_nearest_atoms_from_the_guest_by_charge_Å": {"+3": [["O", 0.0, 0.0, 1.76], ["O", 0.0, 1.76, 0.0], ["O", 0.0, 0.0, -1.76], ["O", -1.76, 0.0, 0.0], ["O", 0.0, -1.76, -0.01], ["O", 1.76, 0.0, -0.01], ["Mg", 0.0, -2.13, 2.11], ["Mg", 0.0, 2.12, 2.13], ["Mg", 0.0, 2.13, -2.12], ["Mg", 0.0, -2.12, -2.13], ["Mg", 2.13, 0.0, 2.12], ["Mg", -2.13, 0.0, 2.13], ["Mg", -2.13, 2.13, 0.0], ["Mg", 2.13, -2.13, 0.0], ["Mg", -2.13, 0.0, -2.13], ["Mg", -2.13, -2.13, 0.0]], "+1": [["O", -0.11, -1.72, 0.11], ["O", -0.11, 0.11, -1.72], ["O", 1.72, 0.11, 0.11], ["O", -0.18, 2.5, 0.17], ["O", -2.51, 0.18, 0.18], ["O", -0.18, 0.18, 2.51], ["Mg", -0.2, -1.99, -1.99], ["Mg", 2.0, -1.99, 0.2], ["Mg", 2.0, 0.19, -1.99], ["Mg", -0.2, -1.86, 2.38], ["Mg", -0.2, 2.38, -1.86], ["Mg", 1.86, 2.38, 0.2], ["Mg", 1.86, 0.2, 2.39], ["Mg", -2.39, -1.86, 0.2], ["Mg", -2.39, 0.2, -1.86], ["Mg", -0.2, 2.27, 2.27]]}}}, "notes": {"on all the methods": ["Charges from +3 to +1 were calculated, in a supercell of 78 atoms whose images lie 9.9 Å apart. There, at one mean-value k-point, away from Γ, VASP relaxed 22 defect structures with PBEsol, and then, with r²SCAN, the best at each charge that the defect held. A relaxation stops, often at its first step in the second functional, once it is predicted to gain under 4 meV more in the first or 8 meV in the second (16 after its first step), and that gain is counted. One that runs out of steps may have up to 50 meV left. The size correction (after Kumagai and Oba) uses a static permittivity of 9.8. Of the structures in PBEsol, 8 began from random distortions, at charges of +3 and +1. Where PBEsol left other forms near the best there, the lowest few were relaxed in r²SCAN too. Last, four in PBEsol began from the best structure of a nearby charge. That stage found no clearly lower state that is counted.", "Only the nearest neighbours are listed, so longer bonds may be left out.", "Every value leaves out spin–orbit coupling, which in r²SCAN hardly changes the host's gap.", "The host was relaxed with its symmetry kept. On a coarser k-mesh that both codes took, VASP's gap with the supercell's PAW files differs from our DFT code's in HSE06 by −0.033 eV (−0.5%), and in DD-RSH-CAM by −0.105 eV (−1.2%). The conduction-band bottom is set by our DFT code's gap, so depths below it from VASP's cells would change by as much against VASP's own.", "DD-RSH-CAM's share of exact exchange comes from the electronic permittivity in r²SCAN, and wasn't made self-consistent. Fitted to the screening in the random-phase approximation on r²SCAN's bands, its inverse range is 1.47 Å⁻¹.", "The search can still miss a lower structure. In 91 settled defects of a random sample, twelve further random starting structures at each charge that they held lowered the least energy at some Fermi level by over 0.1 eV in 11, in r²SCAN's first supercell. The median of those falls was 0.4 eV (17% of the gap), and the largest 1.9 eV. Counting unstable charges too, 27 of 424 states fell by over 0.1 eV. This record's values include no such further random structures.", "To scale any error here, 0.1 eV is 1.5% of this crystal's gap in HSE06. The tests and other runs of ours that the methods' notes cite mostly used earlier builds of the programs."], "on r²SCAN": ["Aligned by the mean electrostatic potential, HSE06's valence-band top lies 0.84 eV below r²SCAN's, and its conduction-band bottom 0.04 eV above r²SCAN's, whose gap is 5.66 eV with the supercell's settings. Unless it is said below, a deep level stays put while those edges move, so its depth changes by that edge's shift.", "With r²SCAN, VASP also relaxed the states that are stable or nearly so in a larger supercell, of 160 atoms whose images lie 12.6 Å apart, and corrected them likewise. That changed their energies by −0.26 eV at +3, −0.10 eV at +2 and −0.02 eV at +1. The results include those changes, while the structures are the first cell's. Any other charge takes the change of the nearest one that was repeated. Counting from the valence-band top, the first cell alone gave (+3/+1) at 3.22 eV; (+1/0) shallow, about 0.052 eV from the conduction-band bottom by a hydrogen-like model. Not all of that is settled. A still larger cell might move (+3/+1) and the formation energy by up to as much again, either way.", "The level (+3/+1) takes more than one electron at once (negative U), and there the charge +2 lies 0.55 eV higher.", "At a charge of +3, it has 6 O at 1.76 Å, where Mg had 6 O at 2.10 Å. At a charge of +1, it has 3 O at 1.73 Å, where Mg had 6 O at 2.10 Å (of which 3 O are now 2.52 Å away), and lies 0.4 Å off the site.", "No run was made at a negative charge, since the search stops where PBEsol shows no level of the defect's own for more electrons, so such a state isn't ruled out. No search was made for a distortion that traps its electron on the host's atoms, and one so light is taken to stay free.", "No charge more negative than +1 was calculated. The defect may rearrange again to take more carriers, so which of those are stable isn't known.", "These numbers aren't settled, and are only for information. With the Fermi level at the valence-band top, the formation energy came out at 7.17 eV at a charge of 0. Counted from the valence-band top, the runs put the level (+1/0) at 6.49 eV.", "O₂ is taken as no richer than at 1000 K and 1 bar, and all else is at 0 K. With the Fermi level less than 2.00 eV above the valence-band top its energy is below zero, so it would form until it had pushed the Fermi level back.", "The size correction reaches 2.3 eV in the first supercell, so the energy at a charge of +3 is less sure. HSE06 often makes so wide a gap too narrow, by a few tenths of an eV or, in the widest, by over 2 eV, so levels may lie further from one edge or both than is given, and one just inside the true gap may be missed. The edges' error also passes into the formation energies of charged states, and of those with a shallow or localised carrier.", "The chemical potentials rest on energies at 0 K in r²SCAN, by our DFT code, of the elements, the host and any competing phases, each relaxed within its symmetry and searched for lower magnetic states in small cells. Those phases were picked from lists of known and predicted crystals by earlier calculations and learned potentials' estimates, so one may have been missed. Unmeasured cells that seem to be only the host with a little of the guest weren't counted."], "on HSE06": ["Our DFT code then relaxed the perfect cell and three of the defect's structures in HSE06, on the same lattice. The perfect cell's atoms hardly moved. The valence-band top is the perfect cell's highest level, moved by HSE06's step from its k-point to the true top, and the gap of 6.5 eV is HSE06's by our DFT code.", "The study in r²SCAN has these doubts. No charge more negative than +1 was calculated. The defect may rearrange again to take more carriers, so which of those are stable isn't known. The hybrid started only from its structures, so a level beside a charge of 0 isn't settled here either.", "At each structure's end our DFT code searched for a lower electronic state, with the net spin free. The atoms were held in that search, so it can miss a state that is lower only once they have moved. For the states that count it found none more than 0.03 eV lower.", "With r²SCAN, VASP also relaxed the states that are stable or nearly so in a larger supercell, of 160 atoms whose images lie 12.6 Å apart, and corrected them likewise. That changed their energies by −0.26 eV at +3, −0.10 eV at +2 and −0.02 eV at +1. HSE06 wasn't run in that cell, and its energies at those charges are given the same changes. A still larger cell might move a level by up to as much again, either way. Any other charge takes the change of the nearest one that was repeated.", "As the Fermi level rises through the gap, the defect's charge seems to go from +3 to +1, then 0. (+3/+1) lies 3.39 eV above the valence-band top and 3.15 eV below the conduction-band bottom. It takes more than one electron at once (negative U), and there the charge +2 lies 0.73 eV higher. (+1/0) is shallow: no supercell had that charge, and a hydrogen-like model with a calculated band mass of 0.37 free-electron masses binds it by roughly 0.052 eV. No negative state was found to be stable in the gap.", "Counting from the valence-band top, the study from r²SCAN's energies, in the same gap, has (+3/+1) at 3.34 eV; (+1/0) shallow, about 0.052 eV from the conduction-band bottom by a hydrogen-like model. Not all of that study's levels are settled.", "At a charge of +3, it has 6 O at 1.75 Å, where Mg had 6 O at 2.10 Å. At a charge of +1, it has 3 O at 1.71 Å, where Mg had 6 O at 2.10 Å (of which 3 O are now 2.50 Å away), and lies 0.3 Å off the site.", "The defect's own relaxation in HSE06 gained 0.01 eV at +3, 0.01 eV at +2 and 0.02 eV at +1.", "No run was made at a charge of 0, so a deeper state there isn't ruled out. No run was made at a negative charge, since the search stops where PBEsol shows no level of the defect's own for more electrons, so such a state isn't ruled out. No search was made for a distortion that traps its electron on the host's atoms, and one so light is taken to stay free.", "HSE06 often makes so wide a gap too narrow, by a few tenths of an eV or, in the widest, by over 2 eV, so levels may lie further from one edge or both than is given, and one just inside the true gap may be missed."], "on DD-RSH-CAM": ["Our DFT code then relaxed the perfect cell and three of the defect's structures in DD-RSH-CAM, on the same lattice. The perfect cell's atoms hardly moved. The valence-band top is the perfect cell's highest level, moved by DD-RSH-CAM's step from its k-point to the true top, and the gap of 8.5 eV is DD-RSH-CAM's by our DFT code. DD-RSH-CAM's share of exact exchange falls from 100% at short range to 33% at long range, which is the inverse of the crystal's electronic permittivity, and is half way between at 0.3 Å.", "The study in r²SCAN has these doubts. No charge more negative than +1 was calculated. The defect may rearrange again to take more carriers, so which of those are stable isn't known. The hybrid started only from its structures, so a level beside a charge of 0 isn't settled here either.", "At each structure's end our DFT code searched for a lower electronic state, with the net spin free. The atoms were held in that search, so it can miss a state that is lower only once they have moved. For the states that count it found none more than 0.03 eV lower.", "With r²SCAN, VASP also relaxed the states that are stable or nearly so in a larger supercell, of 160 atoms whose images lie 12.6 Å apart, and corrected them likewise. That changed their energies by −0.26 eV at +3, −0.10 eV at +2 and −0.02 eV at +1. DD-RSH-CAM wasn't run in that cell, and its energies at those charges are given the same changes. A still larger cell might move a level by up to as much again, either way. Any other charge takes the change of the nearest one that was repeated.", "As the Fermi level rises through the gap, the defect's charge seems to go from +3 to +1, then 0. (+3/+1) lies 4.81 eV above the valence-band top and 3.72 eV below the conduction-band bottom. It takes more than one electron at once (negative U), and there the charge +2 lies 0.85 eV higher. (+1/0) is shallow: no supercell had that charge, and a hydrogen-like model with a calculated band mass of 0.37 free-electron masses binds it by roughly 0.052 eV. No negative state was found to be stable in the gap.", "Counting from the valence-band top, the study from r²SCAN's energies, in HSE06's gap of 6.5 eV, has (+3/+1) at 3.34 eV; (+1/0) shallow, about 0.052 eV from the conduction-band bottom by a hydrogen-like model. That puts (+3/+1) 3.20 eV below HSE06's conduction-band bottom. Not all of that study's levels are settled.", "At a charge of +3, it has 6 O at 1.74 Å, where Mg had 6 O at 2.10 Å. At a charge of +1, it has 3 O at 1.67 Å, where Mg had 6 O at 2.10 Å (of which 3 O are now 2.56 Å away), and lies 0.4 Å off the site.", "The defect's own relaxation in DD-RSH-CAM gained 0.07 eV at +3, 0.10 eV at +2 and 0.11 eV at +1.", "No run was made at a charge of 0, so a deeper state there isn't ruled out. No run was made at a negative charge, since the search stops where PBEsol shows no level of the defect's own for more electrons, so such a state isn't ruled out. No search was made for a distortion that traps its electron on the host's atoms, and one so light is taken to stay free.", "In our tests on oxides of Zn, Cd or main-group metals, DD-RSH-CAM's gap was usually wider than the measured one, in nine of them by 0.7 eV on average. So this gap may be too wide, and levels may lie nearer one edge or both than is given."]}, "run_times": ["HSE06 single point, with a search for lower states, in our DFT code (78 atoms): 170 s on 8 vCPUs (AMD EPYC).", "HSE06 relaxation, with a search for lower states, in our DFT code (78 atoms): 87 s on 8 vCPUs (AMD EPYC).", "HSE06 band edges of the host in our DFT code (2 atoms): 5 s on 16 vCPUs (AMD EPYC).", "HSE06 relaxation, with a search for lower states, in our DFT code, 3 runs (78 atoms): 14 to 19 s each on one H200.", "DD-RSH-CAM single point, with a search for lower states, in our DFT code (78 atoms): 275 s on 8 vCPUs (AMD EPYC).", "DD-RSH-CAM relaxation, with a search for lower states, in our DFT code (78 atoms): 150 s on 8 vCPUs (AMD EPYC).", "DD-RSH-CAM band edges of the host in our DFT code (2 atoms): 6 s on 16 vCPUs (AMD EPYC).", "DD-RSH-CAM relaxation, with a search for lower states, in our DFT code, 3 runs (78 atoms): 22 to 36 s each on one H200.", "HSE06 single point of a reference in our DFT code, 2 runs (2 to 4 atoms): 20 to 24 s each on 8 vCPUs (AMD EPYC).", "r²SCAN single point, with a search for lower states, in our DFT code, 3 runs (78 atoms): 28 to 38 s each on 8 vCPUs (AMD EPYC).", "r²SCAN single point of a reference in our DFT code, 2 runs (2 to 4 atoms): 3 to 4 s each on 8 vCPUs (AMD EPYC).", "G₀W₀ of the host in our DFT code (2 atoms): 4 s on 32 vCPUs (AMD EPYC).", "G₀W₀ of a doped supercell in our DFT code, 2 runs (78 atoms): 108 to 133 s each on 16 vCPUs (AMD EPYC)."]}